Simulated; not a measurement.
{"formula": "YPd4P2", "space_group": "Cmmm", "property": "Bader charges", "method": {"name": "r²SCAN, with Bader's analysis of the density", "program": "our DFT code", "known_error": "In our tests on over 100 crystals, our DFT code's and VASP's mean charges of an element differed by 0.01 e in the median, and by about 0.3 e at most, in perchlorates, where our DFT code's match a calculation with all the electrons."}, "notes": ["A Bader charge is not an oxidation state: in a salt it's usually smaller, and in an alloy it also counts how the atoms share the space.", "Our own script averages the atoms' charges, and gives any maximum of the density on a bond between two like atoms of a non-metal or metalloid to those atoms.", "Electrons between the atoms, as in an electride, count as an atom's unless the density has a maximum there."], "caution": "The crystal's structure or ground state is in some doubt; see the notes after the results.", "values": {"mean_charges_e": {"Y": 1.85, "Pd": -0.28, "P": -0.36}, "mean_basin_volumes_Å3": {"Y": 14.2, "Pd": 16.8, "P": 15.2}}, "structure": {"cell": {"a": 4.121, "b": 13.056, "c": 4.159}, "sites": [["Y", "2a", 0, 0, 0], ["Pd", "4i", 0, 0.3296, 0], ["Pd", "4j", 0, 0.1743, 0.5], ["P", "4j", 0, 0.415, 0.5]], "relaxed_in": "r²SCAN", "starting_structure": "a calculated one from the Alexandria database"}, "ground_state": {"method": "r²SCAN", "program": "our DFT code", "energy_above_hull_meV_per_atom": 40, "magnetic_order": "none"}, "notes_on_the_results": {"notes": ["The remaining notes are on the crystal's structure and ground state.", "The crystal lies 40 meV per atom above another structure of this formula, one built by analogy with a form of CePt₄P₂, in space group Pnma."]}, "run_times": {"this_property": ["Our DFT code, r²SCAN single point with Bader charges (7 atoms, 768 k-points): 43 s on 4 vCPUs (Intel Xeon)."]}}